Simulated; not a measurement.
{"formula": "ZrZnGa", "space_group": "P6_3/mmc", "property": "electric field gradients and quadrupole couplings", "method": {"name": "r²SCAN", "program": "dft", "known_error": "In our tests on 74 crystals, 83 quadrupole couplings of various elements lay typically 10% from the measured ones, and within 25% four times in five, though small ones can be far off."}, "notes": ["The gradients are for atoms at rest. Vzz is the tensor's principal value of largest size. A coupling is the size of eQVzz/h, for the isotope's tabulated quadrupole moment Q (Stone, IAEA, INDC(NDS)-0833, 2021)."], "caution": "Some of these results are doubtful; see the notes after them.", "values": {"sites": {"Zr": {"Vzz_1e21_V_per_m2": -9.73, "asymmetry": 0.0, "isotope": "91Zr", "quadrupole_coupling_size_MHz": 41.4, "highest_NQR_line_MHz": 12.4}, "Zn": {"Vzz_1e21_V_per_m2": 3.44, "asymmetry": 0.0, "isotope": "67Zn", "quadrupole_coupling_size_MHz": 10.1, "highest_NQR_line_MHz": 3.04}, "Ga": {"Vzz_1e21_V_per_m2": 4.57, "asymmetry": 0.0, "Vzz_axis": "along c", "isotope": "69Ga", "quadrupole_coupling_size_MHz": 18.9, "highest_NQR_line_MHz": 9.44}}}, "structure": {"cell": {"a": 4.259, "c": 6.518}, "sites": [["Zr", "2a", 0, 0, 0], ["Zn", "2c", "1/3", "2/3", 0.25], ["Ga", "2d", "1/3", "2/3", 0.75]], "relaxed_in": "r²SCAN", "starting_structure": "a calculated one from the Alexandria database"}, "ground_state": {"method": "r²SCAN", "program": "dft", "energy_above_hull_meV_per_atom": 0, "magnetic_order": "none"}, "notes_on_the_results": {"notes": ["By Löwdin's projections, Ga's p orbital along the axis of Vzz holds 0.98 electrons, and the two across it 1.03 each on average. These counts move charge from anions to cations, so they compare only between sites with like neighbours, and to about 0.03 electron. In our tests an imbalance of under 0.2 electron followed the gradient poorly.", "At Zr and Zn, a coarser mesh of k-points may change the gradient by up to a quarter, or by 0.04 × 10²¹ V/m² where it is small."]}, "run_times": {"this_property": ["r²SCAN single point with electric field gradients, 2 runs (6 atoms): 11 s (2,250 k-points) and 29 s (4,693 k-points) on 4 vCPUs (AMD EPYC).", "r²SCAN single point (6 atoms, 1,152 k-points): 15 s on 4 vCPUs (AMD EPYC).", "Together these used 3.7 vCPU-minutes."]}}